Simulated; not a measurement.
{"formula": "Sc2PdGa8", "space_group": "P4/mmm", "property": "orbital make-up of the electronic states", "method": {"name": "r²SCAN, with Löwdin's projections of the states", "program": "our DFT code", "known_error": "In our tests on 61 crystals, our DFT code and VASP agreed within 0.05 eV on a centre and 1 point on a share nine times in ten, but another choice of orbitals often changes a share by 10 to 60% of itself, and typically moves a centre by 0.1 eV, or by 0.3 for an early metal's d and 0.7 for a metal's p."}, "notes": ["Our DFT code projects the states on free atoms' orbitals, made orthogonal by Löwdin's method, and our own script averages over energy, so counts and shares are approximate.", "A shell's centre is the mean energy of the middle 80% of its filled states, over all its element's atoms, and its marks are the means around their 10% and 90% points. Its count includes its share of the bonds, so a formally empty shell has one too.", "Energies are from the Fermi level, and states are counted down to −12 eV, or −17 for Sc 3d, Ga 4s and Ga 4p. A shell may have gaps between its marks, so its centre is a mean and needn't be a level. Weight in a distant band can pull a mark far out, and the centre too.", "Densities of states are of both spins, and are converged to about 5%, except beside narrow peaks and in dips. Those at the Fermi level are averaged over about 0.1 eV, so beside a steep edge they take in its tail.", "The rest of the states lies in shells that aren't named, such as most elements' outer s, or in no orbital, as between the atoms. Most metals' empty p shells aren't projected on, so their neighbours' counts and shares take in part of that weight.", "The d shell of Sc is wide enough to take in part of the neighbours' states, so its weight in the filled states and at the Fermi level can be too high."], "values": {"filled_shells": {"Sc 3d": {"electrons_per_atom": 2.1, "centre_eV": -2.42, "lower_mark_eV": -6.5, "upper_mark_eV": -0.5}, "Pd 4d": {"electrons_per_atom": 9.2, "centre_eV": -4.62, "lower_mark_eV": -6.3, "upper_mark_eV": -2.8}, "Ga 4s": {"electrons_per_atom": 1.1, "centre_eV": -6.66, "lower_mark_eV": -10.1, "upper_mark_eV": -2.1}, "Ga 4p": {"electrons_per_atom": 2.1, "centre_eV": -3.96, "lower_mark_eV": -8.7, "upper_mark_eV": -1.0}}, "states_at_the_fermi_level_per_eV_per_atom": 0.3, "mean_states_per_eV_per_atom_in_ranges_from_the_fermi_level": {"−1.5 to 0 eV": 0.32, "−0.3 to 0 eV": 0.31, "0 to 0.3 eV": 0.34, "0 to 1.5 eV": 0.41}, "shares_at_the_fermi_level_percent": {"Ga 4p": 46, "Sc 3d": 26, "Ga 4s": 20, "Pd 4d": 4, "the rest": 4}, "states_at_the_fermi_level_per_eV_per_atom_of_its_element": {"Sc 3d": 0.44, "Pd 4d": 0.14, "Ga 4s": 0.084, "Ga 4p": 0.19}}, "structure": {"cell": {"a": 4.182, "c": 10.727}, "sites": [["Sc", "2g", 0, 0, 0.316], ["Pd", "1a", 0, 0, 0], ["Ga", "2e", 0, 0.5, 0.5], ["Ga", "2h", 0.5, 0.5, 0.3089], ["Ga", "4i", 0, 0.5, 0.1333]], "relaxed_in": "r²SCAN", "starting_structure": "a calculated one from the Alexandria database"}, "ground_state": {"method": "r²SCAN", "program": "our DFT code", "energy_above_hull_meV_per_atom": 2, "magnetic_order": "none"}, "notes_on_the_results": {"notes": ["Within 1.5 eV of the Fermi level the density of states, per eV and atom and averaged over about 0.1 eV, is highest (0.53) at +1.45 eV. Within 1.5 eV of the Fermi level it is lowest (0.27) at −0.45 eV."]}, "run_times": {"this_property": ["Our DFT code, r²SCAN single point with density of states (11 atoms, 324 k-points, 1,536-point k-mesh for the density of states): 21 s on 16 vCPUs (AMD EPYC)."]}}